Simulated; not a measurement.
{"formula": "La5Co5Ga", "space_group": "Cmcm", "property": "orbital make-up of the electronic states", "method": {"name": "r²SCAN, with Löwdin's projections of the states", "program": "our DFT code", "known_error": "In our tests on 61 crystals, our DFT code and VASP agreed within 0.05 eV on a centre and 1 point on a share nine times in ten, but another choice of orbitals often changes a share by 10 to 60% of itself, and typically moves a centre by 0.1 eV, or by 0.3 for an early metal's d and 0.7 for a metal's p."}, "notes": ["Our DFT code projects the states on free atoms' orbitals, made orthogonal by Löwdin's method, and our own script averages over energy, so counts and shares are approximate.", "A shell's centre is the mean energy of the middle 80% of its filled states, over all its element's atoms, and its marks are the means around their 10% and 90% points. Its count includes its share of the bonds, so a formally empty shell has one too.", "Energies are from the Fermi level, and states are counted down to −12 eV, or −17 for La 5d, Ga 4s and Ga 4p. A shell may have gaps between its marks, so its centre is a mean and needn't be a level. Weight in a distant band can pull a mark far out, and the centre too.", "Densities of states are of both spins, and are converged to about 5%, except beside narrow peaks and in dips. Those at the Fermi level are averaged over about 0.1 eV, so beside a steep edge they take in its tail.", "The rest of the states lies in shells that aren't named, such as most elements' outer s, or in no orbital, as between the atoms. Most metals' empty p shells aren't projected on, so their neighbours' counts and shares take in part of that weight.", "The d shell of La is wide enough to take in part of the neighbours' states, so its weight in the filled states and at the Fermi level can be too high.", "The f shell of La is empty in the free atom, so its count is mixed in from other states, and its weight in the filled states and at the Fermi level depends much on the projection.", "The remaining notes are on the crystal's structure and ground state.", "r²SCAN puts the magnetic metals Cr, Fe and Co too low in energy beside many of their compounds, so one that has been made can seem unstable, most of all where that element is among its competing phases.", "r²SCAN can give a metal moments that are too large, or that the real one lacks, and can choose the wrong order."], "caution": "The crystal's structure or ground state is in some doubt; see the notes after the results.", "values": {"filled_shells": {"La 5d": {"electrons_per_atom": 2.4, "centre_eV": -1.85, "lower_mark_eV": -4.1, "upper_mark_eV": -0.4}, "La 4f": {"electrons_per_atom": 0.2, "centre_eV": -1.38, "lower_mark_eV": -2.9, "upper_mark_eV": -0.2}, "Co 3d": {"electrons_per_atom": 7.8, "centre_eV": -2.0, "lower_mark_eV": -3.3, "upper_mark_eV": -0.8}, "Ga 4s": {"electrons_per_atom": 1.2, "centre_eV": -6.69, "lower_mark_eV": -7.4, "upper_mark_eV": -3.2}, "Ga 4p": {"electrons_per_atom": 2.3, "centre_eV": -2.34, "lower_mark_eV": -4.5, "upper_mark_eV": -0.5}}, "states_at_the_fermi_level_per_eV_per_atom": 0.71, "mean_states_per_eV_per_atom_in_ranges_from_the_fermi_level": {"−1.5 to 0 eV": 1.19, "−0.3 to 0 eV": 0.78, "0 to 0.3 eV": 0.61, "0 to 1.5 eV": 1.05}, "shares_at_the_fermi_level_percent": {"La 5d": 42, "Co 3d": 34, "Ga 4p": 6, "La 4f": 5, "the rest": 12}, "states_at_the_fermi_level_per_eV_per_atom_of_its_element": {"La 5d": 0.66, "La 4f": 0.082, "Co 3d": 0.53, "Ga 4s": 0.034, "Ga 4p": 0.46}}, "structure": {"cell": {"a": 4.405, "b": 9.677, "c": 22.59}, "sites": [["La", "4c", 0, 0.2994, 0.25], ["La", "8f", 0, -0.0204, 0.1583], ["La", "8f", 0, 0.2773, 0.0692], ["Co", "4c", 0, 0.6315, 0.25], ["Co", "8f", 0, 0.3548, 0.645], ["Co", "8f", 0, 0.437, 0.5462], ["Ga", "4a", 0, 0, 0]], "relaxed_in": "r²SCAN", "starting_structure": "a guess, made by putting other elements into another crystal's structure, and relaxing or resizing it with learned potentials"}, "ground_state": {"method": "r²SCAN", "program": "our DFT code", "energy_above_hull_meV_per_atom": 82, "magnetic_order": "antiferromagnetic"}, "notes_on_the_results": {"notes": ["Within 1.5 eV of the Fermi level the density of states, per eV and atom and averaged over about 0.1 eV, is highest (1.70) at the lower end of that range. Within 1.5 eV of the Fermi level it is lowest (0.57) at +0.20 eV.", "The remaining notes are on the crystal's structure and ground state.", "In its magnetic order, a distortion shifts atoms by up to 0.03 Å, which is averaged out in the structure that is given."]}, "run_times": {"this_property": ["Our DFT code, r²SCAN single point with density of states (44 atoms, 105 k-points, 312-point k-mesh for the density of states, spin-polarised): 26 min on 16 vCPUs (Intel Xeon)."]}}